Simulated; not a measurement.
{"film": "amorphous Ta₃N₅", "guest": "W", "charge": "+6", "method": "Plane-wave PAW DFT in our DFT code, at Γ, in fixed periodic cells with one added atom of the guest. Many starts were proposed by a learned potential, and r²SCAN found every structure here, with a cutoff of 330 eV, coarse grids and a held total spin. Energies are single points at those structures, with a free spin and the program's search for lower electronic states, in r²SCAN, r²SCAN+rVV10 and PBEsol at 570 eV, and in HSE06 and DD-PBE0 at 510 eV. (The cutoffs are smooth, and the program's warnings quote their upper ends, 10% higher.) Another method may prefer another site, spin or path than r²SCAN's. DD-PBE0 is PBE0 with 1/ε∞ of exact exchange, here 0.11. A full shell with a wide gap was tested for a magnetic state only in r²SCAN. There is no spin–orbit coupling, and no thermal or zero-point term. A cell's highest filled and lowest empty Kohn–Sham levels are given where they lie at the guest, shifted for its images, which can put them outside the gap.", "cells": "The film is modelled by 5 periodic cells, with no surface, which were chosen from 8 for a low energy and a wide gap. They were quenched from the melt, with springs to keep hot anions from pairing: 3 by the learned potential NEP89, under 1 GPa, at a median of about 40 K/ps and 2 by the learned potential PET-MAD-S 1.6 at a median of about 300 K/ps. The learned potential PET-MAD-S 1.6 then annealed each briefly and kept whichever of 230 or more local disturbances lowered it, and r²SCAN+rVV10 relaxed it to zero stress. This record uses 2 of them.", "check_against_measurements": "This film and charge haven't been checked. In the method's main check, which it missed, singly charged ions' barriers in SiO₂ and As₂Se₃ were about a quarter too low. Six looser comparisons were from 56% too low to 31% too high, and four disputed or doubtful measurements were missed by factors of 2 to 9.", "known_errors": "Cells' barriers scatter by a median 21% of their mean. A missed chain leaves a barrier too high, and a missed site too low. Searched twice as hard from another seed, 11 barriers under 2.8 eV moved by a mean of 7% (37% at worst). Higher ones are usually too high: 11 moved by a mean of 12% (39% at worst), mostly downwards. The RPA, at r²SCAN's structures, differed from 113 full shells' barriers by a mean of 4%, and VASP's r²SCAN from 14 barriers by 1%. In cells four times as large, 9 barriers at charge +1 moved by a mean of 1.4%, and 3 other saddles weren't found again. Real films have rarer and deeper traps, and other defects, than a few small cells do.", "film_alone": {"atoms_in_a_cell": {"N": 70, "Ta": 42}, "density_g_per_cm3": 10.28, "r²SCAN_permittivity_at_Γ_as_a_median_of_three_cells": {"static": 42.15, "optical": 8.98}, "gap_at_Γ_eV": {"r²SCAN": 1.71, "r²SCAN+rVV10": 1.7, "PBEsol": 1.41, "HSE06": 2.33, "DD-PBE0": 2.14}}, "definitions": "A cell's barrier is the highest top on the lowest chain of hops found that takes the guest from its lowest site to a site at least 10 Å away, and counts from the lowest site. The search, in r²SCAN, pulled the guest from the low sites in many directions, ran elastic bands between some of them, converged the saddles that mattered, and relaxed to both sides of each. The other methods were run only at the first site and r²SCAN's one or two highest tops, so they can miss their own highest. It's that atom's own barrier, with no field and no other defect. The charge is the whole cell's, and the barrier has no correction for its images. The film's strain energy is that of its atoms as they stand, with the guest taken away, over the untouched film. Its lasting change compares the last site with the first, each emptied and relaxed. Two of the film's atoms count as bonded up to 0.33 Å over their covalent radii's sum, unless both are Si, Ge, B or P and they share two or more N, O or C neighbours. A bond is listed as broken or made only if their distance also changes by over 0.5 Å, and a metal's contacts with metals, Si or Ge aren't listed.", "this_charge's_mean_energy_over_the_stablest_at_mid-gap_eV": {"r²SCAN": 0.0, "HSE06": 0.0}, "mean_barrier_eV": {"r²SCAN": 7.0, "r²SCAN+rVV10": 7.02, "PBEsol": 6.16, "HSE06": 6.85, "DD-PBE0": 6.73}, "methods_spread_percent_of_r²SCAN's": 12, "methods_agree_on_the_cells'_order": true, "rates": {"about": "log₁₀ of the rate a second of such a move, from each method's mean barrier, with an assumed prefactor of 10¹³ a second, no field, and the film and the charge unchanged. An error of 0.2 eV is 1.5 powers of ten at 400 °C.", "100 °C": {"r²SCAN": -81.5, "r²SCAN+rVV10": -81.8, "PBEsol": -70.2, "HSE06": -79.5, "DD-PBE0": -77.9, "r²SCAN's_slowest_and_fastest_cells": [-92.6, -70.5]}, "400 °C": {"r²SCAN": -39.4, "r²SCAN+rVV10": -39.6, "PBEsol": -33.1, "HSE06": -38.3, "DD-PBE0": -37.4, "r²SCAN's_slowest_and_fastest_cells": [-45.5, -33.3]}}, "by_cell": {"cell 1": {"search": "8 paths that a learned potential proposed, 427 pulls and 31 bands met 410 sites and 41 converged saddles, in 35,916 force calls, of which the last 2,139 gained little or nothing.", "barrier_eV": {"r²SCAN": 7.82, "r²SCAN+rVV10": 7.81, "PBEsol": 7.02, "HSE06": 7.81, "DD-PBE0": 7.58}, "r²SCAN": {"lowest_site": {"film's_bonds_changed": {"broken": {"Ta–N": 44}, "made": {"Ta–N": 46}}, "neighbours_Å": "N 1.80, N 1.88, N 1.92, N 2.06, N 2.21", "guest's_Bader_charge_e": 2.59, "cell's_moment_μB": 0, "film's_strain_energy_eV": 5.97, "atoms_within_3.6_Å_of_the_guest_xyz": "N 0.59 0.89 1.44; N 1.67 -0.28 -0.82; N 0.00 -1.80 0.67; N -1.94 0.69 -0.19; N -0.09 1.26 -1.82; Ta 2.82 0.81 0.48; Ta -1.70 -2.06 1.64; N 2.09 2.51 -0.22; N -2.72 -2.10 -0.21; Ta -1.45 2.80 -1.52; Ta -2.77 1.93 1.16"}, "highest_top": {"distance_from_the_lowest_site_Å": 0.9, "film's_bonds_changed_since_then": {"broken": {"Ta–N": 3}, "made": {"Ta–N": 5}}, "neighbours_Å": "N 1.83, N 1.89, N 1.93, N 2.08, N 2.30, N 2.69", "guest's_Bader_charge_e": 2.46, "cell's_moment_μB": 0, "film's_strain_energy_eV": 9.62, "atoms_within_3.6_Å_of_the_guest_xyz": "N 1.55 0.02 -0.97; N 0.66 1.33 1.17; N 0.30 -1.80 0.63; N -1.15 1.54 -0.79; N -1.82 -1.21 -0.72; Ta 1.42 1.99 -0.65; N -2.03 0.14 1.76; Ta -1.59 -1.84 1.32; N 0.79 2.12 -2.48; Ta -2.19 2.51 0.66; Ta -3.09 0.26 -1.61; Ta 1.61 1.16 2.98; N -0.63 -1.72 3.09"}, "hops": [{"top_eV": 7.82, "top_is": "the highest point of a pull or a band, as no saddle converged", "neighbours_at_the_top_Å": "N 1.83, N 1.89, N 1.93, N 2.08, N 2.30, N 2.69", "next_site_eV": 1.13, "neighbours_there_Å": "N 1.80, N 1.81, N 1.91, N 1.93", "guest_moves_Å": 2.7, "film's_largest_move_Å": 2.5}, {"top_eV": 5.75, "top_is": "the highest point of a pull or a band, as no saddle converged", "neighbours_at_the_top_Å": "N 1.80, N 1.98, N 2.04, N 2.21, N 2.34, N 2.74, N 2.86", "next_site_eV": 2.45, "neighbours_there_Å": "N 1.79, N 1.81, N 1.91, N 1.97", "guest_moves_Å": 0.1, "film's_largest_move_Å": 1.1}, {"top_eV": 7.47, "top_is": "the highest point of a pull or a band, as no saddle converged", "neighbours_at_the_top_Å": "N 1.83, N 1.97, N 2.00, N 2.03, N 2.88", "next_site_eV": 0.03, "neighbours_there_Å": "N 1.85, N 1.87, N 1.88, N 1.98, N 2.52, N 2.77", "guest_moves_Å": 4.2, "film's_largest_move_Å": 1.2, "lesser_sites_passed": 2}, {"top_eV": 5.7, "top_is": "the highest point of a pull or a band, as no saddle converged", "neighbours_at_the_top_Å": "N 1.80, N 1.90, N 2.04, N 2.05, N 2.09", "next_site_eV": 2.14, "neighbours_there_Å": "N 1.93, N 1.94, N 1.95, N 2.01, N 2.21, N 2.40", "guest_moves_Å": 4.7, "film's_largest_move_Å": 2.1, "lesser_sites_passed": 5}, {"top_eV": 5.49, "neighbours_at_the_top_Å": "N 1.89, N 1.96, N 2.01, N 2.04, N 2.13, N 2.35", "next_site_eV": 2.0, "neighbours_there_Å": "N 1.81, N 1.86, N 2.06, N 2.07, N 2.25, N 2.74", "guest_moves_Å": 0.5, "film's_largest_move_Å": 2.8, "lesser_sites_passed": 8}, {"top_eV": 5.88, "neighbours_at_the_top_Å": "N 1.78, N 1.78, N 1.96, N 2.73", "next_site_eV": 4.94, "neighbours_there_Å": "N 1.88, N 1.89, N 1.90, N 2.03, N 2.10", "guest_moves_Å": 3.5, "film's_largest_move_Å": 2.9, "lesser_sites_passed": 3}], "film's_bonds_changed_at_the_end": {"broken": {"Ta–N": 26}, "made": {"Ta–N": 28}}, "lasting_change_in_the_film_eV": 2.06}}, "cell 2": {"search": "4 paths that a learned potential proposed, 288 pulls and 17 bands met 237 sites and 30 converged saddles, in 21,147 force calls, of which the last 2,760 gained little or nothing.", "barrier_eV": {"r²SCAN": 6.18, "r²SCAN+rVV10": 6.23, "PBEsol": 5.31, "HSE06": 5.89, "DD-PBE0": 5.89}, "r²SCAN": {"lowest_site": {"film's_bonds_changed": {"broken": {"Ta–N": 7}, "made": {"Ta–N": 10}}, "neighbours_Å": "N 1.89, N 1.91, N 1.92, N 1.97, N 2.07", "guest's_Bader_charge_e": 2.68, "cell's_moment_μB": 0, "film's_strain_energy_eV": 8.25, "atoms_within_3.6_Å_of_the_guest_xyz": "N 0.35 0.84 1.65; N 1.61 -0.85 -0.58; N -1.48 0.93 -0.79; N -0.98 -1.71 -0.03; N 1.11 1.46 -0.95; N 0.83 -2.02 1.96; Ta 2.02 2.08 1.21; Ta 1.88 -2.65 0.17; Ta 2.86 0.59 -1.53; Ta -3.03 -1.55 -0.29; Ta -3.02 1.52 0.49; N -2.71 0.42 2.12; Ta 0.90 -0.54 3.31; Ta -0.92 -3.04 1.46"}, "highest_top": {"distance_from_the_lowest_site_Å": 9.3, "film's_bonds_changed_since_then": {"broken": {"Ta–N": 32}, "made": {"Ta–N": 35}}, "neighbours_Å": "N 1.88, N 1.90, N 1.90, N 1.97, N 2.64, N 2.65, N 2.92", "guest's_Bader_charge_e": 2.49, "cell's_moment_μB": 0, "film's_strain_energy_eV": 10.85, "atoms_within_3.6_Å_of_the_guest_xyz": "N -1.19 -0.31 1.42; N 1.12 -1.21 -0.93; N 1.59 0.81 0.64; N -1.40 0.32 -1.35; N -0.68 -2.54 -0.22; N -0.16 2.64 -0.07; Ta -0.72 -1.60 -2.13; N 0.89 -1.86 2.07; N 0.43 0.10 -3.02; Ta 0.96 2.43 1.61; Ta -1.96 2.18 -1.01; Ta 1.18 -2.90 0.41; Ta -0.24 -0.49 3.20; N 1.32 0.70 3.03; Ta 2.85 -0.33 1.92; N -1.06 2.33 2.34; Ta -2.82 0.86 1.86; N 3.06 -1.66 0.41"}, "hops": [{"top_eV": 3.14, "neighbours_at_the_top_Å": "N 1.82, N 1.86, N 2.01, N 2.14, N 2.40, N 2.43", "next_site_eV": 0.15, "neighbours_there_Å": "N 1.86, N 1.89, N 1.97, N 1.99, N 2.06, N 2.81", "guest_moves_Å": 0.2, "film's_largest_move_Å": 0.5, "lesser_sites_passed": 6}, {"top_eV": 5.36, "top_is": "the highest point of a pull or a band, as no saddle converged", "neighbours_at_the_top_Å": "N 1.85, N 1.93, N 1.96, N 2.23, N 2.48, N 2.50, N 2.64", "next_site_eV": 1.51, "neighbours_there_Å": "N 1.92, N 1.92, N 2.00, N 2.16, N 2.16, N 2.26, N 2.35", "guest_moves_Å": 3.1, "film's_largest_move_Å": 1.2, "lesser_sites_passed": 5}, {"top_eV": 5.02, "neighbours_at_the_top_Å": "N 1.82, N 1.84, N 1.92, N 1.98, N 2.57", "next_site_eV": 1.74, "neighbours_there_Å": "N 1.89, N 1.99, N 2.01, N 2.05, N 2.06, N 2.16, N 2.85", "guest_moves_Å": 3.6, "film's_largest_move_Å": 1.3, "lesser_sites_passed": 4}, {"top_eV": 5.24, "neighbours_at_the_top_Å": "N 1.84, N 1.89, N 2.00, N 2.02, N 2.09", "next_site_eV": 1.06, "neighbours_there_Å": "N 1.87, N 1.90, N 1.94, N 2.06, N 2.06, N 2.61", "guest_moves_Å": 2.4, "film's_largest_move_Å": 2.2, "lesser_sites_passed": 1}, {"top_eV": 4.97, "top_is": "a site with next to no barrier beside it", "neighbours_at_the_top_Å": "N 1.78, N 1.81, N 1.93, N 1.96", "next_site_eV": 2.56, "neighbours_there_Å": "N 1.85, N 1.86, N 1.96, N 2.01, N 2.11", "guest_moves_Å": 1.4, "film's_largest_move_Å": 2.0, "lesser_sites_passed": 1}, {"top_eV": 6.18, "neighbours_at_the_top_Å": "N 1.88, N 1.90, N 1.90, N 1.97, N 2.64, N 2.65, N 2.92", "next_site_eV": 3.35, "neighbours_there_Å": "N 1.83, N 1.91, N 1.98, N 2.02, N 2.11", "guest_moves_Å": 4.7, "film's_largest_move_Å": 1.7, "lesser_sites_passed": 8}], "film's_bonds_changed_at_the_end": {"broken": {"Ta–N": 34}, "made": {"Ta–N": 37}}, "lasting_change_in_the_film_eV": 1.99}}}, "doubts": ["Some of these results are doubtful; see the notes after them."], "notes_on_the_results": {"doubts": ["The highest top in cell 1 is the highest point of a pull or a band, as no saddle converged, so it's rough, and more often too high than too low.", "In cell 1 the guest leaves the film damaged, so a lower way probably exists, which may be a collective one.", "In cell 2 the guest leaves the film damaged, so a lower way probably exists, which may be a collective one."]}, "run_times": ["further relaxations at one charge, in r²SCAN at the searches' cutoff, in our DFT code, 2 runs (113 atoms): 97 to 126 s each on one H100.", "a stretch of the search for hops, in r²SCAN at the searches' cutoff, in our DFT code, 6 runs (113 atoms): 413 to 1,855 s each on one H100.", "searches for saddles and their ends with a learned potential, and not DFT, 4 runs (113 atoms): 931 to 961 s each on one shared H100.", "saddles from proposed paths, in r²SCAN at the searches' cutoff, in our DFT code, 2 runs (113 atoms): 172 to 320 s each on one H100.", "bands that could complete a lower chain, in r²SCAN at the searches' cutoff, in our DFT code, 2 runs (113 atoms): 55 to 87 s each on one H100.", "single points in r²SCAN, with the search for lower states, in our DFT code, 8 runs (112 to 113 atoms): 260 to 1,264 s each on 8 vCPUs (AMD EPYC 9755).", "single points in r²SCAN, then r²SCAN+rVV10, then PBEsol, with the search for lower states, in our DFT code, 4 runs (113 atoms): 219 to 626 s each on 8 vCPUs (AMD EPYC 9755).", "single points in HSE06, then DD-PBE0, with the search for lower states, in our DFT code, 4 runs (113 atoms): 19 to 64 s each on one H100.", "relaxations of the film with the guest taken out, in r²SCAN at the searches' cutoff, in our DFT code, 2 runs (112 atoms): 625 to 805 s each on 4 vCPUs (AMD EPYC 9755)."]}